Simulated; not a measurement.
{"formula": "InSb3S6", "space_group": "P2_1/m", "property": "effective masses", "method": {"name": "r²SCAN+rVV10 without spin–orbit coupling or phonons, as the bare bands' conductivity masses, averaged over each edge's carriers at 300 K", "program": "The DFT code and BoltzTraP2 26.3.1", "known_error": "In our tests against HSE06 with spin–orbit coupling, r²SCAN's mean masses were 8% off for the electrons of 12 semiconductors and 13% off for the holes of nine, which were mostly too light."}, "notes": ["A carrier's mass is the harmonic mean over directions.", "The distance to the next band is the least at one k-point, among the states within 0.1 eV of the edge.", "Spin–orbit coupling on its heavy atoms can change the masses markedly.", "Coordinates of k are in the reciprocal axes of the conventional cell.", "The remaining notes are on the crystal's structure and ground state.", "The gap in r²SCAN+rVV10 is typically 20 to 30% too narrow, by our tests."], "values": {"electron_mass_mₑ": 0.67, "electron_masses_by_direction_mₑ": {"along b": 0.24, "at 16° from [101]": 3.4, "at 17° from [10−1]": 16}, "electron_density_of_states_mass_mₑ": 1.7, "effective_density_of_conduction_states_at_300_K_per_cm3": 5.3e+19, "conduction_bottom_at": "zone-boundary point k = (0.5, 0, −0.5)", "distance_to_the_next_conduction_band_eV": 0.17, "hole_mass_mₑ": 1.2, "hole_masses_by_direction_mₑ": {"along b": 0.82, "at 4° from a": 1.0, "at 4° from the normal to the ab plane": 4.8}, "hole_density_of_states_mass_mₑ": 2.5, "effective_density_of_valence_states_at_300_K_per_cm3": 1e+20, "valence_top_at": "near k = (0, 0.19, 0.45)", "distance_to_the_next_valence_band_eV": 0.0}, "structure": {"cell": {"a": 12.281, "b": 3.746, "c": 12.401, "beta": 104.09}, "sites": [["In", "2e", 0.055, 0.25, 0.2737], ["Sb", "2e", 0.2428, 0.25, 0.5917], ["Sb", "2e", 0.5589, 0.25, 0.1437], ["Sb", "2e", 0.8386, 0.25, 0.9449], ["S", "2e", 0.0228, 0.25, 0.8869], ["S", "2e", 0.2344, 0.25, 0.1989], ["S", "2e", 0.2786, 0.25, 0.8033], ["S", "2e", 0.5981, 0.25, 0.9575], ["S", "2e", 0.6254, 0.25, 0.4225], ["S", "2e", 0.9477, 0.25, 0.5994]], "relaxed_in": "r²SCAN+rVV10", "starting_structure": "a calculated one from the Alexandria database"}, "ground_state": {"method": "r²SCAN+rVV10", "program": "dft", "energy_above_hull_meV_per_atom": 104, "magnetic_order": "none"}, "run_times": {"this_property": ["r²SCAN+rVV10 single point with band energies, 6 runs (20 atoms, 18 k-points): from 10 s (bands at 35 k-points) to 47 s (bands at 320 k-points) on 16 vCPUs (AMD EPYC), summing to 3.4 min.", "r²SCAN+rVV10 single point with band energies (20 atoms, 18 k-points, bands at 1 k-point): 12 s on 4 vCPUs (AMD EPYC).", "BoltzTraP2, band interpolation and Boltzmann transport (20 atoms, 7 bands, 742 irreducible k-points): 23 s on 4 vCPUs (AMD EPYC).", "Together these used 57 vCPU-minutes."]}}